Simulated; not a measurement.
{"formula": "CaZn(AsO4)(OH)", "space_group": "P2_12_12_1", "property": "band gap", "method": {"name": "HSE06, without phonons or spin–orbit coupling, but for the values that name the coupling", "program": "dft"}, "values": {"band_gap_eV": 4.87, "gap_type": "direct", "valence_top_at": "Γ", "conduction_bottom_at": "Γ", "least_direct_gap_eV": 4.87, "band_gap_with_spin_orbit_eV": 4.87}, "structure": {"cell": {"a": 5.922, "b": 7.496, "c": 9.03}, "sites": [["Ca", "4a", 0.024, 0.1308, 0.1718], ["Zn", "4a", 0.242, 0.2647, 0.5064], ["H", "4a", 0.0218, -0.0059, 0.4796], ["As", "4a", 0.0172, 0.624, 0.6766], ["O", "4a", 0.0083, 0.1079, 0.4272], ["O", "4a", 0.0108, 0.9482, 0.9424], ["O", "4a", 0.0916, 0.793, 0.5623], ["O", "4a", 0.2309, 0.152, 0.7324], ["O", "4a", 0.2433, 0.6036, 0.791]], "relaxed_in": "r²SCAN", "starting_structure": "a measured one from the Crystallography Open Database"}, "ground_state": {"method": "r²SCAN", "program": "dft", "energy_above_hull_meV_per_atom": 0, "band_gap_eV": 3.5, "magnetic_order": "none"}, "notes_on_the_results": {"notes": ["Spin–orbit coupling doesn't change the gap in r²SCAN on this structure, and so is taken not to change HSE06's."], "on_the_method": {"known_error": "In our tests on crystals other than halides to which it gave 4 to 6 eV, HSE06 missed 14 measured band gaps by 0.4 eV on average, nearly always too narrow, and 28 edges of absorption by as much, either way."}}, "run_times": {"this_property": ["HSE06 single point with band energies (36 atoms, 18 k-points, bands at 1 k-point): 94 s on 16 vCPUs (AMD EPYC).", "r²SCAN+SOC single point with band energies (36 atoms, 24 k-points, with a search for the band edges): 16 min on 16 vCPUs (AMD EPYC).", "Together these used 4.6 vCPU-hours.", "Of these, the runs added for a study of the band edges with spin–orbit coupling used 4.2 vCPU-hours."]}}